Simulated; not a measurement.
{"formula": "BaGeSi3O9", "space_group": "P-6c2", "property": "surface energy and band edges", "of": {"face": "(1 1 -2 3)", "terminations": ["O, with 2 O (out of 6 O) at 0.62 Å, O at 1.15 Å, Si (out of Si2O) at 1.32 Å, SiO (out of Si2O) at 1.90 Å, Si at 2.16 Å, O at 2.29 Å, 4 O (out of 6 O) at 2.53 Å, BaGe at 2.75 Å, 6 O at 2.95 Å and Si at 3.34 Å beneath it as cut", "O, with 2 O (out of 6 O) at 0.62 Å, O at 1.15 Å, Si (out of Si2O) at 1.32 Å, BaGe at 1.61 Å, SiO (out of Si2O) at 1.90 Å, Si at 2.16 Å, O at 2.29 Å, 4 O (out of 6 O) at 2.53 Å, BaGe at 2.75 Å, 6 O at 2.95 Å and Si at 3.34 Å beneath it as cut"]}, "method": {"name": "r²SCAN on a slab", "program": "dft"}, "notes": ["The cut isn't flat, but goes round some atoms.", "The slab's two sides differ, so its energy and stress are their means, and any pair of numbers is in the order of the terminations.", "The slab is bare and stoichiometric. A learned potential (PET-OMat) chose its cut.", "The remaining notes are on the crystal's structure and ground state.", "The gap in r²SCAN is typically 20 to 30% too narrow, by our tests."], "caution": "Some of these results are doubtful; see the notes after them.", "values": {"mean_surface_energy_J_per_m2": null, "ionisation_energy_eV": null, "electron_affinity_eV": null}, "structure": {"cell": {"a": 6.599, "c": 9.572}, "sites": [["Ba", "2a", 0, 0, 0], ["Ge", "2c", "1/3", "2/3", 0], ["Si", "6k", 0.4529, 0.039, 0.25], ["O", "6k", 0.4075, 0.2635, 0.25], ["O", "12l", 0.1013, 0.4281, 0.1097]], "relaxed_in": "r²SCAN", "starting_structure": "a calculated one from the Materials Cloud three-dimensional crystals database, as copied in the data set Massive Atomic Diversity", "slab": {"atoms": 224, "thickness_A": 18.3, "surface_cell": {"a": 11.43, "b": 14.91, "gamma": 67.5}}}, "ground_state": {"method": "r²SCAN", "program": "dft", "energy_above_hull_meV_per_atom": 0, "magnetic_order": "none"}, "notes_on_the_results": {"notes": ["As cut, the slab has an electric field inside, from a polar cut or from charge that passes between its sides, and it wasn't relaxed. Another termination of this face needn't have one. Such a field tilts a slab's levels, and makes its energy depend on its thickness. So its figures are unreliable, and none is given as a value.", "The cut breaks 7.0 Ba–O (2.76 Å) and 7.0 Ge–O (1.87 Å) bonds per nm², besides 7.0 Ba–O (3.36 Å) contacts, for the two new faces together."], "on_the_method": {"known_error": "None applies, since it gives no value."}}, "run_times": {"this_property": ["The learned potential PET-OMat, first guess at the structure, which DFT may not use (28 atoms): 11 s on 4 vCPUs (AMD EPYC).", "The learned potential PET-OMat, screening and relaxations of candidate slabs, 8 runs: from 13 s (at most 128 atoms) to 11 min (at most 200 atoms, 4 faces) on 16 vCPUs, summing to 50 min.", "r²SCAN single point, 18 runs: from 16 s (28 atoms, 44 k-points) to 20 min (224 atoms, 20 k-points, cell with vacuum) on 16 vCPUs (AMD EPYC), summing to 68 min.", "r²SCAN single point, 4 runs: from 25 s (28 atoms, 56 k-points) to 58 s (56 atoms, 24 k-points) on 4 vCPUs, summing to 2.5 min.", "r²SCAN relaxation in a fixed cell, 3 runs (cell with vacuum): from 94 s (112 atoms, 4 k-points, 9 steps) to 3.7 min (112 atoms, 6 k-points, 14 steps) on 16 vCPUs (AMD EPYC), summing to 8.8 min.", "r²SCAN single point with band energies (168 atoms, 6 k-points, bands at 12 k-points, cell with vacuum): 5.0 min on 16 vCPUs (AMD EPYC).", "r²SCAN single point with band energies, 2 runs (28 atoms, bands at 1 k-point): 17 s (18 k-points) and 21 s (48 k-points) on 4 vCPUs (AMD EPYC).", "HSE06 single point with band energies (28 atoms, 18 k-points, bands at 1 k-point): 31 s on 16 vCPUs (AMD EPYC).", "HSE06 single point (112 atoms, 4 k-points, cell with vacuum): 1.8 h on 32 vCPUs (AMD EPYC).", "Together these used 92 vCPU-hours.", "These runs were for 6 cuts of its faces together."]}}